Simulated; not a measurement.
{"formula": "BaSb2Te4", "space_group": "Cmcm", "property": "refractive index and optical absorption", "method": {"name": "r²SCAN with spin–orbit coupling, by independent particles, without excitons, local fields or phonons", "program": "dft"}, "notes": ["Optical spectrum by independent particles, in the DFT code with r²SCAN and spin–orbit coupling, on the structure that r²SCAN+rVV10 relaxed, without excitons, local fields or phonons. Each transition is smeared by 0.1 eV, which limits how well an onset is placed.", "The remaining notes are on the crystal's structure and ground state.", "Without spin–orbit coupling, a narrow gap in r²SCAN+rVV10 of a compound of Sb, Te, Hg or Tl can be too wide as well as too narrow.", "With spin–orbit coupling a gap in r²SCAN+rVV10 is usually too narrow, so it needn't be nearer the real one than the gap without."], "caution": "Some of these results are doubtful; see the notes after them.", "structure": {"cell": {"a": 4.469, "b": 14.437, "c": 15.319}, "sites": [["Ba", "4c", 0, 0.108, 0.25], ["Sb", "8f", 0, 0.3651, 0.0664], ["Te", "4a", 0, 0, 0], ["Te", "4c", 0, 0.4335, 0.25], ["Te", "8f", 0, 0.2694, 0.6117]], "relaxed_in": "r²SCAN+rVV10", "starting_structure": "a calculated one from the Alexandria database"}, "values": {"refractive_index_at_589_nm": null, "onset_of_direct_absorption_at_1_per_μm_eV": null}, "ground_state": {"method": "r²SCAN+rVV10", "program": "dft", "energy_above_hull_meV_per_atom": 67, "magnetic_order": "none"}, "notes_on_the_results": {"notes": ["Since the spectrum couldn't be moved to HSE06's gap, none of the figures in these notes is given as a value.", "The coupling has inverted r²SCAN's bands, as their symmetry shows, so the gap has closed and opened again. A shift would move such a gap the wrong way. So the spectrum isn't moved to HSE06's gap. r²SCAN's least direct gap is 0.03 eV with the coupling and 0.27 without, and its band gap 0.03 and 0.27.", "Averaged over polarisations, absorption reaches 1 per μm (10⁴ cm⁻¹) at 0.04 eV, which is 0.02 eV above the band gap of 0.03 eV, and 10 per μm at 0.81 eV. At 589 nm (2.10 eV) it is 70 per μm.", "The polarisations' onsets lie close together: their spread, from where one reaches 1 per μm to where all do, is 0.01 eV.", "Up to 7 eV, the mean ε₂, smoothed by 0.1 eV, has a peak of 30 at 2.2 eV.", "With the ions held, the mean permittivity is 92.98 in the static limit, for a long-wave index of 9.64 and a birefringence of 2.667. At 589 nm the mean refractive index is 4.52 (3.91 along a, 4.25 along b and 5.35 along c), with a birefringence of 1.437. That photon's energy lies above the direct gap, so the index there is the real part of a complex one, and can change fast with the wavelength. The mean index doesn't rise from 656 nm to 486, where it is 4.85 and 3.20, so it has no Abbe number.", "Sunlight (AM1.5G) offers 69.0 mA/cm² above the band gap of 0.03 eV, of which a film 500 nm thick on a mirror, with no reflection at its front, absorbs 68.5. With only the radiative loss of a perfect absorber with that gap, the film's efficiency would be 0.1%.", "Without the coupling, by the same functional and shift, absorption would reach 1 per μm at 0.46 eV, which is 0.19 eV above its band gap of 0.27 eV; the spread between polarisations would be 0.16 eV; at 589 nm the absorption would be 67 per μm and the index 4.79; the film's efficiency would be 3.7%.", "With the coupling the unshifted direct gap is under 0.15 eV. In this sum one k-point at so narrow a gap stands for its whole cell of the mesh, or is missed, so the absorption near the edge and the permittivity can be out several times over."], "on_the_method": {"known_error": "Our tests don't cover a spectrum that fails its checks."}}, "run_times": {"this_property": ["r²SCAN single point, 2 runs (14 atoms): 15 s (24 k-points) and 24 s (80 k-points) on 4 vCPUs (AMD EPYC).", "r²SCAN single point with band energies, 2 runs (14 atoms, 48 k-points): 10 s (bands at 28 k-points) and 18 s (bands at 70 k-points) on 16 vCPUs (AMD EPYC).", "HSE06 single point with band energies, 2 runs (14 atoms, 48 k-points): 29 s (bands at 1 k-point) and 38 s (bands at 4 k-points) on 32 vCPUs (AMD EPYC).", "r²SCAN+SOC single point with band energies (14 atoms, 40 k-points, with a search for the band edges over many further k-points): 24 s on 16 vCPUs (AMD EPYC).", "r²SCAN+SOC ground state and band symmetries (14 atoms, 72 k-points): 4.6 min on 16 vCPUs (AMD EPYC).", "r²SCAN+SOC single point with independent-particle optics (14 atoms, 96 k-points, 768-point k-mesh for the optics, 398 bands): 8.6 min on 16 vCPUs (AMD EPYC).", "r²SCAN single point with independent-particle optics (14 atoms, 96 k-points, 768-point k-mesh for the optics, 199 bands): 66 s on 16 vCPUs (AMD EPYC).", "r²SCAN single point with independent-particle optics (14 atoms, 80 k-points, 40-point k-mesh for the optics, 199 bands, k·p interpolation between the k-points): 96 s on 4 vCPUs (AMD EPYC).", "Together these used 4.8 vCPU-hours."]}}